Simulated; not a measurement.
{"formula": "BaAl(BO3)F2", "space_group": "P-62c", "property": "point defect", "of": {"defect": "La on Ba's site"}, "method": {"name": "HSE06 supercell at one k-point, with the atoms held where r²SCAN left them after a search in PBEsol, and corrected for its size", "program": "VASP 6.6.1, with our DFT code for the band gap and the permittivities, and pydefect 0.10.1 for the correction", "known_error": "Twenty donors' levels were 0.13 eV from measured ones on average, but the eight deeper than 0.1 eV were 0.3 off and the worst 1.2."}, "notes": ["Charges from +1 to −3 were calculated, in a supercell of 64 atoms whose images lie 9.8 Å apart. There, at one mean-value k-point, away from Γ, VASP relaxed 19 defect structures with PBEsol, and then, with r²SCAN, the best at each charge that the defect held. A relaxation stops, often at its first step in the second functional, once it is predicted to gain under 4 meV more in the first or 8 meV in the second, and that gain is counted. One that runs out of steps may have up to 50 meV left. The size correction (after Kumagai and Oba) uses a static permittivity of 8.7 to 9.3 by axis.", "VASP then ran HSE06 on five of the defect's structures and on the perfect cell, with the atoms held. Those are the states that were stable in r²SCAN or might become so, with any other spin that lay lowest in PBEsol but that neither of the two could hold, and the hybrid hasn't tested any other charge. The valence-band top is the perfect cell's highest level, moved by r²SCAN's step from its k-point to the true top, and the gap of 8.3 eV is HSE06's by our DFT code.", "Where La has a partly filled d or f shell, its levels are less sure, since its structures and spins come from semilocal functionals, and a hybrid too can misplace such a shell.", "This La has its usual valence at a charge of +1, so at −1 and −3 the last electrons may be trapped on the host's atoms beside it. Only the nearest neighbours are listed, so longer bonds may be left out.", "The remaining notes are on the crystal's structure and ground state.", "The gap in r²SCAN is typically 20 to 30% too narrow, by our tests."], "caution": "Some of these results are doubtful; see the notes after them.", "values": {"host_band_gap_eV": 8.3, "stable_charges": [1, -1, -3], "further_charges_may_be_stable": true, "transition_levels": [{"charges": "+1/-1", "above_valence_band_eV": 7.16, "below_conduction_band_eV": 1.15}, {"charges": "-1/-3", "above_valence_band_eV": 7.87, "below_conduction_band_eV": 0.43}]}, "structure": {"cell": {"a": 4.887, "c": 9.373}, "sites": [["Ba", "2a", 0, 0, 0], ["Al", "2c", "1/3", "2/3", 0.25], ["B", "2d", "2/3", "1/3", 0.25], ["O", "6h", 0.3829, 0.0555, 0.25], ["F", "4f", "1/3", "2/3", 0.0538]], "relaxed_in": "r²SCAN", "starting_structure": "a measured one from the Crystallography Open Database"}, "ground_state": {"method": "r²SCAN", "program": "our DFT code", "energy_above_hull_meV_per_atom": 0, "magnetic_order": "none"}, "notes_on_the_results": {"notes": ["As the Fermi level rises through the gap, the defect's charge goes from +1 to −1, then −3. (+1/−1) lies 7.16 eV above the valence-band top and 1.15 eV below the conduction-band bottom. It takes more than one electron at once (negative U), and there the charge 0 lies 0.22 eV higher. (−1/−3) lies 7.87 eV above the valence-band top and 0.43 eV below the conduction-band bottom. It takes more than one electron at once, but there the charge −2 lies 0.10 eV higher, so near that a negative U isn't shown.", "Counting from the valence-band top, the study from r²SCAN's energies, in the same gap, has (+1/−1) at 7.15 eV; (−1/−3) at 7.86 eV.", "At a charge of +1, it has 6 F at 2.66 Å and 6 O at 2.80 Å, where Ba had 6 F at 2.87 Å and 6 O at 2.93 Å. At a charge of −1, it has 3 F at 2.51 to 2.57 Å, 5 O at 2.53 to 3.15 Å and 1 B at 2.64 Å, where Ba had 6 F at 2.87 Å and 6 O at 2.93 Å (of which 1 O is now 3.61 Å away and 3 F are now 3.20 to 3.63 Å away), and lies 0.7 Å off the site. At a charge of −3, it has 4 F at 2.51 to 2.89 Å, 4 O at 2.65 to 3.14 Å and 2 B at 2.73 Å, where Ba had 6 F at 2.87 Å and 6 O at 2.93 Å (of which 2 O are now 3.48 to 3.59 Å away and 2 F are now 3.75 to 3.80 Å away), and lies 0.9 Å off the site.", "In the study in r²SCAN, the last electron at a charge of −3 is bound hardly more deeply, if at all, than one that traps itself in the perfect crystal, which gains 1.10 eV with its self-interaction avoided. So it may belong or pass to the host, and that charge may not be stable. HSE06 often makes so wide a gap too narrow, by a few tenths of an eV or, in the widest, by over 2 eV, so levels may lie further from one edge or both than is given, and one just inside the true gap may be missed.", "The remaining notes are on the crystal's structure and ground state.", "The crystal's relaxation began in space group P-6 with 16 atoms in the primitive cell, and ended within 0.03 Å of the higher symmetry of space group P-62c."]}, "run_times": {"this_property": ["Our DFT code, r²SCAN single point (16 atoms, 75 k-points): 14 s on 4 vCPUs (AMD EPYC).", "Our DFT code, HSE06 single point with band energies (16 atoms, 32 k-points, bands at 2 k-points): 30 s on 16 vCPUs (AMD EPYC).", "Our DFT code, r²SCAN single point with band energies (16 atoms, 108 k-points, bands at 4 k-points): 13 s on 4 vCPUs (AMD EPYC).", "Our DFT code, r²SCAN DFPT Γ-point phonons, permittivity and Born charges with their ground state (16 atoms, 75 k-points, further k-points of its own for the field's response): 26 s on 16 vCPUs (AMD EPYC).", "pydefect, finite-size charge corrections, 24 runs: 2 to 4 s each on 4 vCPUs (AMD EPYC), summing to 72 s.", "Its runs, timed or not, include those on the perfect crystal, and the semilocal search for the defect's structures."]}}